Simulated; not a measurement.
{"formula": "CoTi3Sn2(PO4)6", "space_group": "P1", "property": "relaxed structure and formation energy", "method": {"name": "r²SCAN+U (U = 2.3 eV on Co and 1.4 eV on Ti)", "program": "dft", "known_error": "On oxides and halides with a U in our tests, it missed measured formation enthalpies by 0.03 eV per atom and volumes by 1% on average. Its competing phases and elements may have used any of our builds. Put on one zero, their energies agreed within 0.13 meV per atom in nine of ten, but about one magnetic run in fifty ended in another state."}, "notes": ["The values with spin–orbit coupling rest on a further run, with no atom moved and the spins started along c. All the others leave it out.", "The hull is built from a list of measured and predicted phases of these elements, in the same method. Most of those were relaxed by a learned potential and then loosely by DFT, which in a few left the potential's cell as it was.", "The energies of the metals with a U, and of O₂, F₂ and Cl₂, each have a shift that is fitted to measured formation enthalpies.", "A label such as Ti1 counts that element's sites, in the structure's order.", "The formation energy is relative to Co's fitted energy, Ti's fitted energy, grey Sn, black P (measured enthalpies usually start from red P or else from white P, which lies higher) and O₂'s fitted energy.", "In our tests on oxides, the gap in r²SCAN with a U missed measured ones by 0.5 eV on average, and was about as often too wide as too narrow.", "r²SCAN+U can choose the wrong magnetic order, or give one to a crystal that really has none.", "With a U, an order of the d orbitals can distort a crystal far more than it really does."], "caution": "Some of these results are doubtful; see the notes after them.", "structure": {"cell": {"a": 8.331, "b": 8.35, "c": 9.147, "alpha": 90.12, "beta": 117.02, "gamma": 119.92}, "sites": [["Co", "1a", 0, 0, 0], ["Ti", "1a", 0.3698, 0.1873, 0.5601], ["Ti", "1a", 0.3878, 0.6968, 0.0866], ["Ti", "1a", 0.9749, 0.4896, 0.4669], ["Sn", "1a", 0.6467, 0.3259, 0.9766], ["Sn", "1a", 0.7324, 0.87, 0.6053], ["P", "1a", 0.1746, 0.7998, 0.2734], ["P", "1a", 0.1873, 0.8794, 0.7771], ["P", "1a", 0.4623, 0.5872, 0.778], ["P", "1a", 0.4705, 0.381, 0.2724], ["P", "1a", 0.8912, 0.0955, 0.2726], ["P", "1a", 0.8964, 0.3138, 0.7783], ["O", "1a", 0.008, 0.868, 0.7981], ["O", "1a", 0.0713, 0.49, 0.9358], ["O", "1a", 0.0808, 0.6154, 0.325], ["O", "1a", 0.0813, 0.7326, 0.6107], ["O", "1a", 0.0841, 0.1131, 0.44], ["O", "1a", 0.2559, 0.5283, 0.6113], ["O", "1a", 0.3215, 0.0827, 0.7585], ["O", "1a", 0.3228, 0.1963, 0.1279], ["O", "1a", 0.3231, 0.975, 0.4404], ["O", "1a", 0.3304, 0.8066, 0.2239], ["O", "1a", 0.3451, 0.8608, 0.9344], ["O", "1a", 0.4175, 0.532, 0.2257], ["O", "1a", 0.4417, 0.5855, 0.9348], ["O", "1a", 0.4587, 0.35, 0.4376], ["O", "1a", 0.5119, 0.4337, 0.7585], ["O", "1a", 0.6518, 0.7867, 0.8002], ["O", "1a", 0.6733, 0.2439, 0.7587], ["O", "1a", 0.6916, 0.8917, 0.223], ["O", "1a", 0.7073, 0.47, 0.3258], ["O", "1a", 0.8536, 0.2423, 0.325], ["O", "1a", 0.8778, 0.3552, 0.6121], ["O", "1a", 0.9291, 0.1466, 0.7991], ["O", "1a", 0.9392, 0.1348, 0.1322], ["O", "1a", 0.994, 0.8068, 0.1322]], "relaxed_in": "r²SCAN+U (U = 2.3 eV on Co and 1.4 eV on Ti)", "before_relaxation": {"source": "a calculated one from the Materials Project", "space_group": "R3", "cell": {"a": 8.658, "c": 22.637}, "sites": [["Co", "3a", 0, 0, 0], ["Ti", "3a", 0, 0, 0.1985], ["Ti", "3a", 0, 0, 0.4979], ["Ti", "3a", 0, 0, 0.7053], ["Sn", "3a", 0, 0, 0.3474], ["Sn", "3a", 0, 0, 0.8624], ["P", "9b", 0.0008, 0.2898, 0.0982], ["P", "9b", 0.0492, 0.6701, 0.2668], ["O", "9b", 0.0059, 0.8184, 0.5439], ["O", "9b", 0.0249, 0.1897, 0.7607], ["O", "9b", 0.0299, 0.213, 0.0424], ["O", "9b", 0.0314, 0.8408, 0.2624], ["O", "9b", 0.156, 0.6858, 0.3233], ["O", "9b", 0.1573, 0.4696, 0.8219], ["O", "9b", 0.164, 0.4803, 0.108], ["O", "9b", 0.1652, 0.695, 0.6015]]}}, "values": {"formation_energy_eV_per_atom": -2.563, "energy_above_hull_meV_per_atom": 5, "band_gap_eV": 2.41, "gap_is_direct": true, "least_direct_gap_eV": 2.41, "density_g_per_cm3": 3.57, "volume_Å3_per_atom": 13.04, "magnetic_order": "ferromagnetic", "kind_of_order_is_decided_in_this_method": false, "net_moment_μB_per_formula_unit": 3.0, "formation_energy_with_spin_orbit_eV_per_atom": -2.562, "band_gap_with_spin_orbit_eV": 2.4, "dimensions_of_bonding": 3, "is_polar": true, "nearest_neighbours_Å": {"P–O": 1.5, "Ti–O": 1.85, "Co–O": 2.01, "Sn–O": 2.17}, "neighbours": {"Co": "6 O at 2.01 to 2.23 Å [CoO₆ octahedron, uneven bonds, angles 75 to 99°]", "Ti1": "6 O (3 at 1.85 and 3 at 2.13 Å) [TiO₆ octahedron, uneven bonds, angles 73 to 101°]", "Ti2 and Ti3": "6 O at 1.90 to 2.00 Å [TiO₆ octahedron]", "Sn1": "3 O at 2.24 Å [SnO₃, with angles of 69°]", "Sn2": "3 O (1 at 2.17 and 2 at 2.18 Å) [distorted SnO₃ trigonal pyramid]", "P1, P2, P3, P4, P5 and P6": "4 O at 1.50 to 1.57 Å", "O1, O16 and O22": "1 P at 1.55 Å, 1 Sn at 2.17 to 2.18 Å and 1 Co at 2.19 to 2.23 Å", "O2, O3, O4, O5, O6, O9, O10, O11, O12, O13, O14, O18, O19, O20 and O21": "1 P at 1.51 to 1.57 Å and 1 Ti at 1.85 to 2.00 Å (P–O–Ti 147 to 157°)", "O7, O15 and O17": "1 P at 1.56 Å, 1 Ti at 2.13 Å and 1 Sn at 2.24 Å", "O8, O23 and O24": "1 P at 1.50 Å and 1 Co at 2.01 to 2.03 Å (P–O–Co 131 to 132°)"}, "shortest_distances_of_other_pairs_Å": {"Co–Sn": 3.07, "Ti–Sn": 3.24}, "lowest_mixture_of_other_formulas": [{"formula": "Ti4Sn(PO4)6", "space_group": "R-3", "share_of_atoms": 0.729, "formation_energy_eV_per_atom": -2.755, "structure_is_by_analogy": true}, {"formula": "Sn3(PO4)2", "space_group": "P2_1/c", "share_of_atoms": 0.15, "formation_energy_eV_per_atom": -2.084, "structure_is_from": "the Materials Project"}, {"formula": "Co3(PO4)2", "space_group": "P2_1/c", "share_of_atoms": 0.12, "formation_energy_eV_per_atom": -2.041, "structure_is_from": "the Materials Project"}], "energy_above_that_mixture_meV_per_atom": 5}, "notes_on_the_results": {"notes": ["DFT reaches this structure both by itself and after a learned potential has taken the relaxation's first steps. No distortion of lower symmetry was looked for, except any that an order of spins or orbitals brings, so the crystal may be unstable against one.", "The crystal's structure is within 0.1 Å of space group R3.", "The crystal's relaxation began in space group R3 with 36 atoms in the primitive cell, and didn't keep that symmetry.", "Through its 6 O, Co shares a face with 1 Sn, and corners with 6 P. Through its 6 O, Ti1 shares a face with 1 Sn, and corners with 6 P. Through their 6 O, Ti2 and Ti3 each share corners with 6 P. Through its 3 O, Sn1 shares a face with 1 Ti, and corners with 3 P. Through its 3 O, Sn2 shares a face with 1 Co, and corners with 3 P. Through their 4 O, P1, P4 and P5 each share corners with 1 Co and 3 Ti. Through their 4 O, P2, P3 and P6 each share corners with 1 Co, 3 Ti and 2 Sn.", "No other structure of this formula was found to lie lower.", "The magnetic order is undecided, since the lowest states are too close to rank with confidence. The spins lie 8.3 Å or more apart and hardly couple, so they would be paramagnetic at all but the lowest temperatures.", "Occupations of the d shells' natural orbitals, out of 1 for each spin, with U = 2.3 eV on Co and 1.4 eV on Ti: Co, majority 1.00 × 3, 0.99 × 2 and minority 0.99 × 2, 0.10, 0.09, 0.03; Ti1, 0.27 × 2, 0.17 × 2, 0.15 in both spins; Ti3, 0.27 × 2, 0.17, 0.16 × 2 in both spins; Ti2, 0.27 × 2, 0.17, 0.16 × 2 in both spins.", "The electrons with a U may settle in several states, and this is the lowest that a search found in this cell. The orbitals with a U have less symmetry than the starting structure, and the atoms were free to follow.", "The band gap is direct, at a point near k = (−0.2, 0.33, 0.4). Both edges of the gap belong to the minority spin. The valence bands are as high at the zone-boundary point k = (0, 0, 0.5), to within 0.01 eV. The conduction bands are as low at the zone-boundary point k = (−0.5, 0.5, 0.5), to within 0.01 eV. Here k is in the reciprocal axes of the conventional cell."]}, "run_times": {"relaxation_and_ground_state": ["The learned potential PET-OMat, first guess at the structure, which DFT may not use (36 atoms): 13 s on 4 vCPUs (Intel Xeon).", "r²SCAN+U single point, 2 runs (36 atoms, 25 k-points, spin-polarised): 2.3 min each on 4 vCPUs (Intel Xeon Platinum 8488C).", "r²SCAN+U search for the lowest filling of the orbitals, 5 runs (36 atoms, spin-polarised, light settings): from 88 s (8 k-points) to 9.9 min (9 k-points) on 4 vCPUs, summing to 30 min.", "r²SCAN+U single point, 12 runs (36 atoms): from 25 s (12 k-points, spin-polarised, light settings) to 3.8 min (3×3×3 k-mesh, spin-polarised) on 4 vCPUs, summing to 23 min.", "r²SCAN+U single point, 2 runs (36 atoms, 25 k-points, spin-polarised): 29 to 34 s each on 16 vCPUs (AMD EPYC).", "r²SCAN+U single point (36 atoms, 3×3×3 k-mesh, spin-polarised): 5 s on one H100 GPU.", "r²SCAN+U relaxation, 2 runs (36 atoms, spin-polarised): 2.4 min (16 k-points, 9 steps) and 4.7 min (25 k-points, 8 steps) on 4 vCPUs.", "r²SCAN+U relaxation, 4 runs (36 atoms, spin-polarised): from 73 s (3×3×3 k-mesh, 5 steps) to 2.3 min (100 k-points, 2 steps) on 16 vCPUs (AMD EPYC), summing to 6.8 min.", "r²SCAN+U relaxation (36 atoms, 80 k-points, spin-polarised, 2 steps): 7 s on one H100 GPU.", "r²SCAN+U single point, 12 runs (spin-polarised): from 22 s (36 atoms, 24 k-points, light settings) to 2.8 min (72 atoms, 40 k-points) on 16 vCPUs (AMD EPYC), summing to 9.8 min.", "r²SCAN+U single point with band energies, 2 runs (36 atoms, 80 k-points, spin-polarised): 2.0 min (bands at 120 k-points) and 3.2 min (bands at 81 k-points) on 16 vCPUs.", "r²SCAN+U single point with band energies (36 atoms, 3×3×3 k-mesh, bands at 20 k-points, spin-polarised): 2.2 min on 4 vCPUs (Intel Xeon 6975P-C).", "r²SCAN+U+SOC single point with band energies (36 atoms, 3×3×3 k-mesh, bands at 20 k-points): 6.9 min on 16 vCPUs (AMD EPYC).", "Together these used 12 vCPU-hours and 12 s of an H100."]}}